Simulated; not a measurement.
{"formula": "BaLaCuTeS2", "space_group": "Cmcm", "property": "large polarons", "method": {"name": "r²SCAN+rVV10, by Fröhlich's model and Feynman's solution of it, from the band masses, the Born charges and the vibrations at Γ, with the response to a field in r²SCAN", "program": "dft", "known_error": "In our tests on six simple semiconductors and halides, the electrons' coupling lay within 20% of the value that follows from measurements in five (listed by Devreese, arXiv:cond-mat/0004497) and was half of it in CuCl (whose measured phonon we took from memory), and holes, edges of d or f bands and compounds of Pb, Bi or Po weren't tested."}, "notes": ["Spin–orbit coupling is left out. Where an edge is made of the levels of Te, other than s levels, it can change that carrier's mass severalfold, and the other values change with the mass.", "Masses are in electron masses, at the polar phonons' energy from each band edge, and α is the Fröhlich coupling. The model leaves out short-range forces, which can trap a carrier whatever its α.", "Here k is in the reciprocal vectors of the cell that is given.", "The remaining notes are on the crystal's structure and ground state.", "r²SCAN+rVV10 puts Cu's and Ag's filled d levels too high, so such a compound's gap is typically 0.6 to 1.1 eV too narrow, and can close."], "caution": "Some of these results are doubtful; see the notes after them.", "structure": {"cell": {"a": 4.226, "b": 14.329, "c": 11.583}, "sites": [["Ba", "4c", 0, 0.2204, 0.25], ["La", "4a", 0, 0, 0], ["Cu", "4c", 0, 0.5228, 0.25], ["Te", "4c", 0, 0.9098, 0.25], ["S", "8f", 0, 0.3813, 0.587]], "relaxed_in": "r²SCAN+rVV10", "starting_structure": "a calculated one from the Open Quantum Materials Database"}, "values": {"electron_frohlich_coupling": 1.97, "electron_polaron_binding_meV": 50, "electron_polaron_mass_m_e": 1.1, "hole_frohlich_coupling": 2.04, "hole_polaron_binding_meV": 51, "hole_polaron_mass_m_e": 1.1, "mean_longitudinal_polar_phonon_meV": 25}, "ground_state": {"method": "r²SCAN+rVV10", "program": "dft", "energy_above_hull_meV_per_atom": 66, "magnetic_order": "none"}, "notes_on_the_results": {"notes": ["ε∞ is 6.08 and ε₀ is 13.2, and 1/ε∞ − 1/ε₀, as a mean over directions, is 0.0886. The longitudinal polar modes that screen most lie between 12 and 34 meV.", "Electrons, at the zone-boundary point k = (0, 1, 0): the conductivity mass is 0.74, and α uses ⟨√m⟩² = 0.84. Summed over the polar modes, α is 1.97, and with a mean phonon of 25 meV the length √(ħ/2mω) is 13.6 Å. The polaron is bound by 49.8 meV, and its mass is 1.1. With the band's anisotropy, the coupling is taken to add to the polaron's mass as α = 2.26 would in a round band. By direction and band, the masses run from about 0.39 to 2.0 or more, so one mass stands for them only roughly.", "Holes, at Γ: the conductivity mass is 0.62, and α uses ⟨√m⟩² = 0.89. Summed over the polar modes, α is 2.04, and with a mean phonon of 24 meV the length √(ħ/2mω) is 13.3 Å. The polaron is bound by 51.3 meV, and its mass is 1.1. With the band's anisotropy, the coupling is taken to add to the polaron's mass as α = 2.91 would in a round band. By direction and band, the masses run from about 0.25 to 4.6 or more, so one mass stands for them only roughly. At 0.44 Å⁻¹ from this edge the band is still within 0.05 eV of it, where even the heaviest fitted mass would put it 0.16 eV away. So the band is flatter along that way than the model takes it to be, or has another valley there, and these carriers' values are rough.", "With so narrow a calculated gap, ε∞ and a light band's mass can be far off, and the polarons' values with them."]}, "run_times": {"this_property": ["r²SCAN+rVV10 finite-difference Γ-point phonons with their ground state (12 atoms, 80 k-points): 83 s on 16 vCPUs (AMD EPYC).", "r²SCAN DFPT permittivity and Born charges with their ground state (12 atoms, 80 k-points, 240-point k-mesh for the density and further k-points of its own for the field's response): 93 s on 16 vCPUs (AMD EPYC).", "r²SCAN+rVV10 single point with band energies, 2 runs (12 atoms, 24 k-points, bands at 56 k-points): 8 to 12 s each on 16 vCPUs.", "Together these used 52 vCPU-minutes."]}}